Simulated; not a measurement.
{"formula": "TiNb3", "space_group": "P4/mmm", "property": "plasma frequency and Fermi velocity", "method": {"name": "r²SCAN", "program": "The DFT code and BoltzTraP2 26.3.1", "known_error": "In our tests on 28 metals, its plasma frequencies missed the measured ones by 13% in the median and were mostly too high, most of all in the magnets Fe and FeSn, at 1.7 and 2.6 times the measured."}, "notes": ["BoltzTraP2 interpolated the bands from 12405 irreducible k-points. The sums over the Fermi surface are at 300 K, without spin–orbit coupling. The plasma frequency is Drude's, unscreened. All electrons are taken to have one mean free path λ, which isn't calculated. Correlations that make electrons heavier are left out.", "These are the figures of the magnetic order that is given, and can change much with that order."], "caution": "The crystal's structure or ground state is in some doubt; see the notes after the results.", "structure": {"cell": {"a": 4.651, "c": 3.291}, "sites": [["Ti", "1a", 0, 0, 0], ["Nb", "1c", 0.5, 0.5, 0], ["Nb", "2e", 0, 0.5, 0.5]], "relaxed_in": "r²SCAN", "starting_structure": "a calculated one from the Alexandria database"}, "values": {"plasma_frequency_eV": 6.07, "rms_fermi_velocity_1e5_m_per_s": 4.45, "resistivity_times_mean_free_path_1e-16_ohm_m2": 6.47, "lowest_plasma_frequency_eV": 5.64, "highest_plasma_frequency_eV": 6.86, "resistivity_times_mean_free_path_along_best_axis_1e-16_ohm_m2": 4.91, "resistivity_times_mean_free_path_along_worst_axis_1e-16_ohm_m2": 7.7}, "ground_state": {"method": "r²SCAN", "program": "dft", "energy_above_hull_meV_per_atom": 38, "magnetic_order": "antiferromagnetic"}, "notes_on_the_results": {"notes": ["The plasma frequency is 5.64 eV in the ab plane and 6.86 along c, with a root mean square of 6.07. On their own k-mesh, these sums have 1.27 states per eV and atom at the Fermi level.", "The resistivity times λ is 7.70 × 10⁻¹⁶ Ω m² in the ab plane and 4.91 along c, with a harmonic mean of 6.47.", "The remaining notes are on the crystal's structure and ground state.", "DFT often gives a metal weak moments that the real one lacks, so this one's may not be real.", "In its magnetic order, a distortion strains the crystal by up to 1.0%, which is averaged out in the structure that is given."]}, "run_times": {"this_property": ["r²SCAN single point with band energies, 33 runs (8 atoms, 1,536 k-points, spin-polarised): from 26 s (bands at 96 k-points) to 52 s (bands at 737 k-points) on 16 vCPUs (AMD EPYC), summing to 23 min.", "BoltzTraP2, band interpolation and Boltzmann transport, 4 runs (8 atoms, 20 bands): from 16 s (96 irreducible k-points) to 31 s (1,658 irreducible k-points) on 4 vCPUs (AMD EPYC), summing to 82 s.", "BoltzTraP2, band interpolation and Boltzmann transport, 2 runs (8 atoms, 20 bands): 69 s (4,421 irreducible k-points) and 11 min (12,405 irreducible k-points) on 32 vCPUs.", "Together these used 12 vCPU-hours."]}}